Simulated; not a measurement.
{"series": "Loss of CO from MCp(CO)(CNMe) as a neutral molecule, in the gas", "what_changes": "the central atom, M", "about": "These values are gathered from the members' own records, and the series may have further members that aren't given here. A pair of members is compared in the methods that have both. The methods disagree on it if two put it in opposite orders, each by more than any stated margin, and it's otherwise too close to tell if one is within that margin. Signs are counted likewise. A percentage is null where the mean size is within the margin. Agreement between methods doesn't show that they're right.", "quantities": [{"quantity": "the reaction's enthalpy at 298 K, in kJ/mol", "methods_and_checks": ["Single points, in Gaussian bases, on PBE0-D3(BJ) structures, with shared vibrational and spin–orbit terms. CCSD(T) is in a triple-zeta basis, with MP2's correction to quadruple zeta. A member may never have been made. The check that follows covers only the members that are marked as within it. On 25 measured binding enthalpies of neutral ligands (mostly CO on transition metals, and amines and ethers on group 13), ωB97M-V is off by a mean of 13 kJ/mol (12%), and misses the marks that were set beforehand."], "members": [{"member": "CoCp(CO)(CNMe)", "note": "It's within the check. ωB97M-V's reaction energy is 70 kJ/mol below CCSD(T)'s 186 (both electronic), so the main value is unsure. CCSD(T) is unsure for CoCp(CO)(CNMe), whose T1 diagnostic is 0.041. Its own record has more doubts.", "ωB97M-V": 105.8, "PBE0-D3(BJ)": 131.7, "r²SCAN-D4": 190.4, "ωB97M(2)": 297.4, "CCSD(T)": 176.0}, {"member": "RhCp(CO)(CNMe)", "note": "In ωB97M-V the broken-symmetry singlet (a mixture of spins, with ⟨S²⟩ = 0.31 in ωB97M-V) of RhCp(CNMe) is only 4 kJ/mol higher, which is too little to be sure of its spin.", "ωB97M-V": 219.0, "PBE0-D3(BJ)": 245.2, "r²SCAN-D4": 258.6, "ωB97M(2)": 253.9, "CCSD(T)": 243.0}, {"member": "IrCp(CO)(CNMe)", "note": "The methods disagree on the spin of IrCp(CNMe): the singlet is lower in ωB97M(2). Every value is for the triplet.", "ωB97M-V": 273.3, "PBE0-D3(BJ)": 302.6, "r²SCAN-D4": 307.7, "ωB97M(2)": 301.1, "CCSD(T)": 289.0}], "agreement": {"margin": 4.0, "all methods": {"on_each_member's_sign": {"agree": 3, "disagree": 0}, "on_each_pair's_order": {"agree": 1, "disagree": 1, "too_close_to_tell": 1}}, "PBE0-D3(BJ) against ωB97M-V": {"on_each_member's_sign": {"agree": 3, "disagree": 0}, "on_each_pair's_order": {"agree": 3, "disagree": 0}, "mean_difference": 27.1, "mean_absolute_difference_as_percent_of_the_mean_size": 13.6, "mean_absolute_difference_in_changes_between_members_as_percent_of_their_mean_size": 2.0}, "r²SCAN-D4 against ωB97M-V": {"on_each_member's_sign": {"agree": 3, "disagree": 0}, "on_each_pair's_order": {"agree": 3, "disagree": 0}, "mean_difference": 52.9, "mean_absolute_difference_as_percent_of_the_mean_size": 26.5, "mean_absolute_difference_in_changes_between_members_as_percent_of_their_mean_size": 30.0}, "ωB97M(2) against ωB97M-V": {"on_each_member's_sign": {"agree": 3, "disagree": 0}, "on_each_pair's_order": {"agree": 1, "disagree": 1, "too_close_to_tell": 1}, "mean_difference": 84.8, "mean_absolute_difference_as_percent_of_the_mean_size": 42.5, "mean_absolute_difference_in_changes_between_members_as_percent_of_their_mean_size": 97.8}, "CCSD(T) against ωB97M-V": {"on_each_member's_sign": {"agree": 3, "disagree": 0}, "on_each_pair's_order": {"agree": 3, "disagree": 0}, "mean_difference": 36.6, "mean_absolute_difference_as_percent_of_the_mean_size": 18.4, "mean_absolute_difference_in_changes_between_members_as_percent_of_their_mean_size": 32.5}}}, {"quantity": "the length of the bond that breaks, in Å", "methods_and_checks": ["Relaxed in PBE0-D3(BJ), in the DFT code. On 33 measured gas-phase bond lengths, PBE0-D3(BJ) is off by a mean of 0.009 Å (0.5%), and passes the marks that were set beforehand."], "members": [{"member": "CoCp(CO)(CNMe)", "PBE0-D3(BJ)": 1.712}, {"member": "RhCp(CO)(CNMe)", "PBE0-D3(BJ)": 1.829}, {"member": "IrCp(CO)(CNMe)", "PBE0-D3(BJ)": 1.831}]}]}